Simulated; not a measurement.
{"formula": "Sr2CuTaO6", "space_group": "Fm-3m", "property": "refractive index and optical absorption", "method": {"name": "r²SCAN by independent particles, moved to HSE06's gap, without excitons, local fields, phonons or spin–orbit coupling", "program": "dft", "known_error": "We have no test on magnets, and in our tests on 54 other crystals with direct gaps over 1.2 eV, it missed the refractive index measured below the gap by 3% on average."}, "notes": ["In a magnet one shift for all transitions is crude, and those within an ion's own shell, which colour many such crystals, are missing. Its magnetic order, with its orbitals, has less symmetry than the given structure, and so adds to any difference between polarisations. Domains, or warmth, would average that part out.", "The onsets share the error of HSE06's gap. In our tests on nine magnetic oxides of copper, HSE06's gap was always wider than the measured one, by 1.4 eV on average.", "The remaining notes are on the crystal's structure and ground state.", "r²SCAN can choose the wrong magnetic order, or give one to a crystal that really has none."], "caution": "Some of these results are doubtful; see the notes after them.", "values": {"refractive_index_at_long_wavelengths": 2.56, "electronic_permittivity": 6.56, "refractive_index_at_589_nm": 3.14, "abbe_number": null, "onset_of_direct_absorption_at_1_per_μm_eV": 2.54, "onset_above_band_gap_eV": 0.07, "onset_of_direct_absorption_at_10_per_μm_eV": 2.58, "direct_absorption_at_589_nm_per_μm": 0, "efficiency_of_an_ideal_solar_cell_0.5_μm_thick_by_direct_absorption_percent": 11.4}, "structure": {"cell": {"a": 7.874}, "sites": [["Sr", "8c", 0.25, 0.25, 0.25], ["Cu", "4a", 0, 0, 0], ["Ta", "4b", 0.5, 0.5, 0.5], ["O", "24e", 0.25, 0, 0]], "relaxed_in": "r²SCAN", "starting_structure": "a calculated one from the Open Quantum Materials Database"}, "ground_state": {"method": "r²SCAN", "program": "dft", "energy_above_hull_meV_per_atom": 29, "magnetic_order": "antiferromagnetic"}, "notes_on_the_results": {"notes": ["Every transition is moved up by 1.19 eV, which makes the least direct gap 2.54 eV, as in HSE06. The band gap in HSE06 is 2.47 eV, and without phonons nothing is absorbed between the two.", "The transition across r²SCAN's least direct gap is forbidden or nearly so: its Kane energy 2|p|²/m is under 0.01 eV. No transition at that point up to 3.0 eV higher has a mean Kane energy of 1 eV. But absorption is strong just above that gap, so the transition across the least direct gap doesn't describe the edge.", "Up to 10 eV, the mean ε₂, smoothed by 0.1 eV, has peaks of 24 at 2.8 eV, 2.4 at 5.0 eV and 7.2 at 7.3 eV.", "The mean index rises by 1.6541 from 656 to 486 nm, for an Abbe number of 1.3, which doesn't count, since the crystal absorbs at or near those wavelengths.", "Sunlight (AM1.5G) offers 6.5 mA/cm² above the band gap of 2.47 eV, of which a film 500 nm thick on a mirror, with no reflection at its front, absorbs 5.7 by direct transitions. With only the radiative loss of a perfect absorber with that gap, a film's efficiency would be 11.4%.", "The order of its spins splits polarisations that the given structure makes alike, so the spread of the onsets is unsure, and the birefringence may owe something to that order.", "The remaining notes are on the crystal's structure and ground state.", "Without a U, the gap in r²SCAN of a compound with moments on an open d shell can be several times too narrow."]}, "run_times": {"this_property": ["HSE06 single point with band energies (20 atoms, 32 k-points, bands at 2 k-points, spin-polarised): 43 s on 16 vCPUs (AMD EPYC).", "r²SCAN single point with independent-particle optics (20 atoms, 196 k-points, 174 bands, k·p interpolation between the k-points, spin-polarised): 66 s on 16 vCPUs (AMD EPYC).", "r²SCAN single point with independent-particle optics (20 atoms, 196 k-points, 1 k-point for the optics, 56 empty bands, spin-polarised): 35 s on 16 vCPUs (AMD EPYC).", "Together these used 38 vCPU-minutes."]}}